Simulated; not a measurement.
{"step": "Ru(Me-amd)2(CO)2* → Ru(Me-amd)(CO)2* + Me-amd*", "covered_by": "B*, 38 in the cell, or 23.9 a nm²", "abbreviations": {"Me-amd": "N,N'-dimethylacetamidinate, C4H9N2"}, "face": "Ru(0001)", "about": "Part of a network of reactions for the thermal atomic layer deposition of Ru on itself. The slab was cut from the crystal at rev-vdW-DF2's lattice (a = 2.711, c = 4.276 Å), and is 6.4 Å thick, with its lowest 50% of atoms held. In rev-vdW-DF2's tests of this slab with Cl, CO and an adatom, a finer k-mesh than the energies' moved an energy of adsorption by up to 0.01 eV (0.5%), a wider cell (where the site was the same) by 0.01 eV (0.6%), and more held layers by 0.07 eV (3.3%), where the percentages are of those energies' mean size.", "method": "Plane-wave PAW DFT in our DFT code. rev-vdW-DF2 made the structures and vibrations, from starts that learned potentials proposed, and r²SCAN+rVV10, optB88-vdW and RPBE are single points on those structures. optB88-vdW is close kin to rev-vdW-DF2, so their agreement shows little. RPBE has no dispersion, so it binds large fragments too weakly, to the slab and to each other. A star marks what is adsorbed. Energies are electronic, with no zero-point energy unless they say so. PET-MAD ran with D3 dispersion. The slab is Ru100, with its lowest 50 atoms held, in a cell of 1.59 nm² by 27.5 Å, with a dipole correction. Its k-mesh is 2×2 shifted for structures and 3×3 shifted for energies, which are extrapolated from a Gaussian smearing of 0.2 eV. Each energy had a search for lower electronic states. rev-vdW-DF2's also tested for a magnet, and the other methods have spin only where it found one. In a bond or a structure the slab's atoms are marked (s) and the layer's (l), and z is from the slab's highest atom under the layer alone. Atoms count as bonded within 1.22 times the sum of their covalent radii plus 0.1 Å, and hollows of different stacking aren't told apart. Wavenumbers are with the slab held still, so by the reduced mass the stretch of a bond to one of its atoms is too low, by up to about half where that atom is much the lighter. The layer is held still too, so the stretch of a heavy atom's bond to one of its light atoms can be several times too low. The layer serves as the surface. Its atoms stay near their places in the lowest arrangement found in which all touch the slab, and none of the slab's moves by over about 1.8 Å. Each energy is taken against that layer alone. Whatever the equation names is added to the whole layer. Whether such a layer would form, or last at a process's temperature, isn't tested here. Each reactant and product is at its lowest found, in a cell of its own with the whole layer. But Ru(Me-amd)2(CO)2* was sought by landing the free molecule, so a lower form may lie behind a barrier. A path may pass through such a form, and the values still count from the given one.", "the_layer_alone_in_rev-vdW-DF2": {"copies_by_their_bonds": {"B to 2 Ru": 17, "B to 3 Ru": 17, "B to 1 Ru": 4}, "contacts_of_bonding_length_between_copies": {"B–B": 65}}, "search": "The learned potential PET-MAD began 64 scans, and refined the lowest.", "known_errors": ["Against 15 barriers of small molecules on Ru, Rh, Ir and NiAl, derived from measurements (three are those of functionals that match molecular beams, one of them RPBE), the mean absolute error was 0.41 eV (46% of the mean size) in rev-vdW-DF2, 0.50 (55%) in r²SCAN+rVV10, 0.35 (39%) in optB88-vdW and 0.16 (18%) in RPBE. On average rev-vdW-DF2 put the 7 from the gas 0.56 eV (77%) too low, the 5 splittings on the surface 0.29 eV (31%) too low and the 3 recombinations 0.28 eV (22%) too high. In rev-vdW-DF2, 29 differences between them of over 0.2 eV (0.87 on average) were 58% off, and 86% had the right sign. So rev-vdW-DF2 missed our pass mark (0.2 eV and 25%, with differences under 50% off and 85% right in sign). RPBE met it. Trends between faces are barely tested. No measured case had a halogen, a precursor or a large ligand, or was on Mo or a silicide.", "In all 26 whole reactions that were checked against tabulated enthalpies (of metal halides, carbonyls and RuO₄), all four methods put the way from the gaseous precursor to the film too far uphill, by a mean 1.6 to 1.9 eV a molecule (47% to 57% of the mean size). Their spread doesn't show this error, and how it's shared among the steps is unknown.", "That check is of clean faces. Among spectators only two values were checked, water's binding among O on Ru and CO's barrier to burning among O on Rh (with 0.44 of a layer, against the measured 0.5), and the mean absolute error was 0.18 eV (20% of the mean size) in rev-vdW-DF2, 0.33 (37%) in r²SCAN+rVV10, 0.18 (21%) in optB88-vdW and 0.27 (30%) in RPBE. These are too few for a pass.", "A lower arrangement may exist. A fragment that is no step's reactant has seldom had such a start.", "Of 161 random states and tops on covered faces, a search twice as long from another seed found one lower by over 0.1 eV for 29 (18%), by 1.12 eV at most, and only a higher one for 25. It found one for 1 of the 2 that had none.", "In 14 random cases with no spin in the narrower cells, VASP's r²SCAN+rVV10 gave the saddles' heights over their two ends within 0.008 eV of this program's on average (1.0% of their mean size), and 0.04 eV at worst."], "outcome": "Its barrier is unknown, which doesn't show that the step is slow. DFT converged no saddle on the lowest proposed path, and gave no sound estimate of its top.", "notes": ["Ru(Me-amd)2(CO)2* is bound differently on the clean face (Ru to 2 Ru; N to 1 Ru (×3); H to 1 Ru; N to 2 Ru; C to 1 Ru), so the two faces' values are of unlike states.", "Ru(Me-amd)2(CO)2* is taken as it lands from the gas, with no full bond from its Ru to the slab. A form with one may be much lower, and may be the one in which it lands on another face."], "doubts": ["Some of these results are doubtful; see the notes after them."], "notes_on_the_results": {"doubts": ["Ru(Me-amd)2(CO)2* moves an atom of the slab or the layer by 1.32 Å, so it doesn't simply lie on the face as that was cut."]}, "run_times": ["a search for a fragment's layers with the learned potential PET-MAD (138 atoms): 4,874 s on 16 vCPUs (Intel Xeon).", "anneals by molecular dynamics, and relaxations with a learned potential, and not DFT (138 atoms): 39 s on one shared H100.", "relaxations with a learned potential, and not DFT (138 atoms): 2 s on one shared H100.", "rev-vdW-DF2 relaxation of a slab in our DFT code, 4 runs (138 atoms): 167 to 483 s each on 16 vCPUs (AMD EPYC, Intel Xeon).", "rev-vdW-DF2 single point on a slab in our DFT code, with a search for lower electronic states, 3 runs (138 atoms): 90 to 1,057 s each on 16 vCPUs (AMD EPYC).", "a search for a fragment's poses with the learned potential PET-MAD (173 atoms): 2,021 s on 16 vCPUs (AMD EPYC).", "a search for a step's saddles with the learned potential PET-MAD (173 atoms): 2,031 s on 16 vCPUs (AMD EPYC).", "rev-vdW-DF2 search for a saddle and its ends in our DFT code, with the learned potential PET-MAD choosing the steps (173 atoms): 8,244 s on 16 vCPUs (Intel Xeon).", "r²SCAN+rVV10 single point on a slab in our DFT code, with a search for lower electronic states (138 atoms): 1,329 s on 16 vCPUs (Intel Xeon).", "optB88-vdW single point on a slab in our DFT code, with a search for lower electronic states (138 atoms): 162 s on 16 vCPUs (AMD EPYC).", "RPBE single point on a slab in our DFT code, with a search for lower electronic states (138 atoms): 101 s on 16 vCPUs (AMD EPYC).", "rev-vdW-DF2 relaxation of a held top in our DFT code, with the learned potential PET-MAD choosing the steps (173 atoms): 529 s on 16 vCPUs (Intel Xeon)."]}